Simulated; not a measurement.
{"formula": "Ba3As2S7", "space_group": "C2/c", "property": "electric field gradients and quadrupole couplings", "method": {"name": "r²SCAN+rVV10", "program": "dft", "known_error": "In our tests on 74 crystals, 83 quadrupole couplings of various elements lay typically 10% from the measured ones, and within 25% four times in five, though small ones can be far off."}, "notes": ["The gradients are for atoms at rest. Vzz is the tensor's principal value of largest size. A coupling is the size of eQVzz/h, for the isotope's tabulated quadrupole moment Q (Stone, IAEA, INDC(NDS)-0833, 2021). A site's number counts its element's sites in the structure's order.", "The remaining notes are on the crystal's structure and ground state.", "The gap in r²SCAN+rVV10 is typically 20 to 30% too narrow, by our tests."], "caution": "Some of these results are doubtful; see the notes after them.", "structure": {"cell": {"a": 18.323, "b": 12.146, "c": 13.07, "beta": 110.54}, "sites": [["Ba", "8f", 0.0964, 0.0055, 0.1698], ["Ba", "8f", 0.109, 0.495, 0.6811], ["Ba", "8f", 0.1309, 0.2594, 0.4415], ["As", "8f", 0.0779, 0.2886, 0.9143], ["As", "8f", 0.2206, 0.0168, 0.9831], ["S", "8f", 0.046, 0.25, 0.6179], ["S", "8f", 0.0544, 0.2592, 0.1788], ["S", "8f", 0.0756, 0.4749, 0.9136], ["S", "8f", 0.0875, -0.0024, 0.414], ["S", "8f", 0.1381, 0.2558, 0.1058], ["S", "8f", 0.2428, 0.0974, 0.6277], ["S", "8f", 0.2442, 0.1012, 0.3643]], "relaxed_in": "r²SCAN+rVV10", "starting_structure": "a guess, made by putting other elements into another crystal's structure, and relaxing or resizing it with learned potentials"}, "values": {"sites": {"Ba1": {"Vzz_1e21_V_per_m2": 5.69, "asymmetry": 0.82, "isotope": "137Ba", "quadrupole_coupling_size_MHz": 32.4, "highest_NQR_line_MHz": 18.0}, "Ba2": {"Vzz_1e21_V_per_m2": 7.43, "asymmetry": 0.41, "isotope": "137Ba", "quadrupole_coupling_size_MHz": 42.4, "highest_NQR_line_MHz": 21.8}, "Ba3": {"Vzz_1e21_V_per_m2": 4.23, "asymmetry": 0.29, "isotope": "137Ba", "quadrupole_coupling_size_MHz": 24.1, "highest_NQR_line_MHz": 12.2}, "As1": {"Vzz_1e21_V_per_m2": -19.4, "asymmetry": 0.28, "Vzz_axis": "at 49° to its shortest bond (to S)", "isotope": "75As", "quadrupole_coupling_size_MHz": 146, "highest_NQR_line_MHz": 73.7}, "As2": {"Vzz_1e21_V_per_m2": -17.8, "asymmetry": 0.28, "Vzz_axis": "at 57° to its shortest bond (to S)", "isotope": "75As", "quadrupole_coupling_size_MHz": 134, "highest_NQR_line_MHz": 67.9}, "S1": {"Vzz_1e21_V_per_m2": 17.2, "asymmetry": 0.16, "isotope": "33S", "quadrupole_coupling_size_MHz": 28.9, "highest_NQR_line_MHz": 14.5}, "S2": {"Vzz_1e21_V_per_m2": 26.9, "asymmetry": 0.04, "isotope": "33S", "quadrupole_coupling_size_MHz": 45.2, "highest_NQR_line_MHz": 22.6}, "S3": {"Vzz_1e21_V_per_m2": 15.5, "asymmetry": 0.19, "isotope": "33S", "quadrupole_coupling_size_MHz": 26.0, "highest_NQR_line_MHz": 13.1}, "S4": {"Vzz_1e21_V_per_m2": 15.2, "asymmetry": 0.12, "isotope": "33S", "quadrupole_coupling_size_MHz": 25.4, "highest_NQR_line_MHz": 12.8}, "S5": {"Vzz_1e21_V_per_m2": 21.9, "asymmetry": 0.94, "isotope": "33S", "quadrupole_coupling_size_MHz": 36.7, "highest_NQR_line_MHz": 20.9}, "S6": {"Vzz_1e21_V_per_m2": 16.6, "asymmetry": 0.04, "isotope": "33S", "quadrupole_coupling_size_MHz": 27.8, "highest_NQR_line_MHz": 13.9}, "S7": {"Vzz_1e21_V_per_m2": 16.6, "asymmetry": 0.06, "isotope": "33S", "quadrupole_coupling_size_MHz": 27.8, "highest_NQR_line_MHz": 13.9}}}, "ground_state": {"method": "r²SCAN+rVV10", "program": "dft", "energy_above_hull_meV_per_atom": 7, "magnetic_order": "none"}, "notes_on_the_results": {"notes": ["By Löwdin's projections, As1's p orbital along the axis of Vzz holds 1.13 electrons, and the two across it 0.81 each on average; As2's p orbital along the axis of Vzz holds 1.14 electrons, and the two across it 0.81 each on average. These counts move charge from anions to cations, so they compare only between sites with like neighbours, and to about 0.03 electron. In our tests such counts followed large changes of a gradient, but not always those of about 10%.", "Where the asymmetry is near 1, Vzz's sign and axis say little."]}, "run_times": {"this_property": ["r²SCAN+rVV10 single point with electric field gradients (48 atoms, 30 k-points): 42 s on 16 vCPUs (AMD EPYC).", "r²SCAN+rVV10 single point (48 atoms, 30 k-points): 59 s on 16 vCPUs (AMD EPYC).", "Together these used 27 vCPU-minutes."]}}